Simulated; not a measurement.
{"formula": "Be(H2PO2)2", "space_group": "P4_12_12", "property": "one free layer's structure and bands, and the energy to peel it off the crystal", "method": {"name": "r²SCAN+rVV10, with HSE06 for the gap that is marked so", "program": "dft", "known_error": "In our tests its exfoliation energies lay within the wide scatter of measurements for three crystals and 35% under the one measurement for a fourth, the gaps of 11 monolayers were on average a fifth narrower than tunnelling spectra give on a substrate (which itself narrows them), and the ionisation energies of three dichalcogenides were within 0.15 eV of the usual values on a substrate, so that with the narrow gaps their affinities came out 0.4 to 0.6 eV too large, while wide-gap BN's ionisation energy was 1.5 eV too small. Those tests were all without HSE06."}, "notes": ["Energies are for each Å² that the layer has in the crystal.", "Here k is in the reciprocal vectors of the layer's cell.", "The layer's values leave out spin–orbit coupling.", "The shortest contact between the crystal's layers is H–H.", "The layer was relaxed with about 14 Å of vacuum between its images, keeping its symmetry, and wasn't tested for distortions or unstable vibrations.", "The space group and the ground state are the bulk crystal's, as are the sizes of the errors in the later notes, though their warnings about the method hold for the layer too.", "The remaining notes are on the crystal's structure and ground state.", "The gap in r²SCAN+rVV10 is typically 20 to 30% too narrow, by our tests."], "caution": "Some of these results are doubtful; see the notes after them.", "values": {"exfoliation_energy_meV_per_Å2": null, "layer_band_gap_eV": null, "layer_spacing_in_the_crystal_Å": 4.76, "shortest_contact_between_layers_Å": 2.52}, "structure": {"free_layer": {"layer_group_in_its_standard_setting": "c211", "cell": {"a": 4.893, "b": 4.893, "gamma": 78.25}, "columns": ["element", "x", "y", "height_Å"], "atoms": [["Be", 0.9937, 0.9937, 0.0], ["H", 0.0254, 0.5599, -2.738], ["H", 0.6594, 0.5791, -1.39], ["H", 0.5791, 0.6594, 1.39], ["H", 0.5599, 0.0254, 2.738], ["P", 0.9529, 0.4971, -1.428], ["P", 0.4971, 0.9529, 1.428], ["O", 0.0387, 0.1848, -1.269], ["O", 0.0783, 0.6703, -0.441], ["O", 0.6703, 0.0783, 0.441], ["O", 0.1848, 0.0387, 1.269]], "relaxed_in": "r²SCAN+rVV10"}, "bulk_crystal": {"cell": {"a": 4.998, "c": 19.024}, "sites": [["Be", "4a", 0.01, 0.01, 0], ["H", "8b", 0.0075, 0.1623, 0.1851], ["H", "8b", 0.018, 0.4378, 0.3543], ["P", "8b", 0.0036, 0.4411, 0.1752], ["O", "8b", 0.0565, 0.2197, 0.9362], ["O", "8b", 0.0617, 0.7113, 0.9715]], "relaxed_in": "r²SCAN+rVV10", "starting_structure": "a measured one from the Crystallography Open Database"}}, "ground_state": {"method": "r²SCAN+rVV10", "program": "dft", "energy_above_hull_meV_per_atom": 32, "magnetic_order": "none"}, "notes_on_the_results": {"notes": ["The state of the free layer is in doubt, since its cell was still changing at our limit on its steps. So the relaxed layer's figures are unreliable, and none is given as a value. Its structure is given as its runs left it.", "Where the edges lie is less sure than the gap, since other valleys may come close.", "In HSE06, by the DFT code, at the same positions and without spin–orbit coupling, the layer's gap is 7.27 eV, indirect by 0.20 eV. The crystal's gap in HSE06 is 7.52 eV."]}, "run_times": {"this_property": ["r²SCAN+rVV10 single point, 6 runs (44 atoms, 50 k-points): 10 to 18 s each on 16 vCPUs (AMD EPYC), summing to 87 s.", "r²SCAN+rVV10 single point, 2 runs (11 atoms, 25 k-points, cell with vacuum): 9 to 10 s each on 4 vCPUs (AMD EPYC).", "r²SCAN+rVV10 relaxation in a fixed cell, 12 runs: from 8 s (11 atoms, 25 k-points, cell with vacuum, 8 steps) to 26 s (44 atoms, 50 k-points, 6 steps) on 16 vCPUs (AMD EPYC), summing to 2.3 min.", "r²SCAN+rVV10 single point with band energies, 2 runs (11 atoms, 25 k-points, cell with vacuum): 9 s (bands at 35 k-points) and 13 s (bands at 59 k-points) on 16 vCPUs (AMD EPYC).", "HSE06 single point with band energies (11 atoms, 15 k-points, bands at 3 k-points, cell with vacuum): 14 s on 16 vCPUs (AMD EPYC).", "HSE06 single point (44 atoms, 16 k-points): 24 s on 16 vCPUs (AMD EPYC).", "Together these used 78 vCPU-minutes."]}}